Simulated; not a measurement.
{"formula": "Sr3CrSbO7", "space_group": "I4mm", "property": "relaxed structure and formation energy", "method": {"name": "r²SCAN+U (U = 1 eV on Cr)", "program": "dft", "known_error": "On oxides and halides with a U in our tests, it missed measured formation enthalpies by 0.03 eV per atom and volumes by 1% on average. Its competing phases and elements may have used any of our builds. Put on one zero, their energies agreed within 0.13 meV per atom in nine of ten, but about one magnetic run in fifty ended in another state."}, "notes": ["A learned potential took the relaxation's first steps, and DFT finished it. No distortion of lower symmetry was looked for, except any that an order of spins or orbitals brings, so the crystal may be unstable against one.", "The values with spin–orbit coupling rest on a further run, with no atom moved and the spins started along c. All the others leave it out.", "The hull is built from a list of measured and predicted phases of these elements, in the same method. Most of those were relaxed by a learned potential and then loosely by DFT, which in a few left the potential's cell as it was.", "The energies of the metals with a U, and of O₂, F₂ and Cl₂, each have a shift that is fitted to measured formation enthalpies.", "A label such as Sr1 counts that element's sites, in the structure's order.", "The formation energy is relative to fcc Sr (ferromagnetic in r²SCAN, unlike the real metal; the moments lower that metal by about 8 meV per Sr atom), Cr's fitted energy, rhombohedral Sb and O₂'s fitted energy.", "Our list of phases has no other structure of this formula, so none was compared.", "Its gap is called direct or indirect in the zone of the magnetic cell, which is twice as large as the crystal's primitive cell and folds its bands.", "In our tests on oxides, the gap in r²SCAN with a U missed measured ones by 0.5 eV on average, and was about as often too wide as too narrow.", "r²SCAN+U can choose the wrong magnetic order, or give one to a crystal that really has none."], "structure": {"cell": {"a": 3.942, "c": 20.743}, "sites": [["Sr", "2a", 0, 0, 0], ["Sr", "2a", 0, 0, 0.1628], ["Sr", "2a", 0, 0, 0.3712], ["Cr", "2a", 0, 0, 0.5773], ["Sb", "2a", 0, 0, 0.7765], ["O", "2a", 0, 0, 0.483], ["O", "2a", 0, 0, 0.6845], ["O", "2a", 0, 0, 0.8719], ["O", "4b", 0, 0.5, 0.0828], ["O", "4b", 0, 0.5, 0.2808]], "relaxed_in": "r²SCAN+U (U = 1 eV on Cr)", "before_relaxation": {"source": "a calculated one, made by putting other elements into a structure from the Materials Project or the Crystallography Open Database and relaxing it with the learned potential PET-OMat", "space_group": "I4mm", "cell": {"a": 4.005, "c": 20.991}, "sites": [["Sr", "2a", 0, 0, 0], ["Sr", "2a", 0, 0, 0.1629], ["Sr", "2a", 0, 0, 0.3717], ["Cr", "2a", 0, 0, 0.5769], ["Sb", "2a", 0, 0, 0.7784], ["O", "2a", 0, 0, 0.4831], ["O", "2a", 0, 0, 0.686], ["O", "2a", 0, 0, 0.8745], ["O", "4b", 0, 0.5, 0.0839], ["O", "4b", 0, 0.5, 0.2837]]}}, "values": {"formation_energy_eV_per_atom": -2.668, "energy_above_hull_meV_per_atom": 22, "band_gap_eV": 0.76, "gap_is_direct": false, "least_direct_gap_eV": 1.1, "density_g_per_cm3": 5.65, "volume_Å3_per_atom": 13.43, "magnetic_order": "antiferromagnetic", "kind_of_order_is_decided_in_this_method": true, "net_moment_μB_per_formula_unit": 0.0, "formation_energy_with_spin_orbit_eV_per_atom": -2.665, "band_gap_with_spin_orbit_eV": 0.77, "dimensions_of_bonding": 3, "is_polar": true, "nearest_neighbours_Å": {"Sb–O": 1.91, "Cr–O": 1.95, "Sr–O": 2.32}, "neighbours": {"Sr1": "9 O (4 at 2.61, 1 at 2.66 and 4 at 2.81 Å)", "Sr2": "12 O (4 at 2.58, 4 at 2.82 and 4 at 3.14 Å) [SrO₁₂ cuboctahedron]", "Sr3": "9 O (1 at 2.32, 4 at 2.72 and 4 at 2.79 Å)", "Cr": "6 O (1 at 1.95, 4 at 1.97 and 1 at 2.22 Å) [CrO₆ octahedron, uneven bonds, angles 87 to 93°]", "Sb": "6 O (1 at 1.91, 4 at 1.97 and 1 at 1.98 Å) [SbO₆ octahedron]", "O1": "1 Cr at 1.95 Å and 5 Sr (1 at 2.32 and 4 at 2.81 Å)", "O2": "1 Sb at 1.91 Å, 1 Cr at 2.22 Å (Sb–O–Cr 180°) and 4 Sr at 2.82 Å", "O3": "1 Sb at 1.98 Å and 5 Sr (1 at 2.66 and 4 at 2.79 Å)", "O4": "2 Cr at 1.97 Å (173° apart) and 4 Sr (2 at 2.58 and 2 at 2.61 Å)", "O5": "2 Sb at 1.97 Å (175° apart) and 4 Sr (2 at 2.72 and 2 at 3.14 Å)"}, "shortest_distances_of_other_pairs_Å": {"Sr–Cr": 3.22, "Sr–Sr": 3.38, "Sr–Sb": 3.41, "Cr–Cr": 3.94, "Sb–Sb": 3.94}, "lowest_mixture_of_other_formulas": [{"formula": "Sr6Sb2O11", "space_group": "P1", "share_of_atoms": 0.528, "formation_energy_eV_per_atom": -2.74, "structure_is_by_analogy": true}, {"formula": "Sr2CrSbO6", "space_group": "C2/m", "share_of_atoms": 0.278, "formation_energy_eV_per_atom": -2.618, "structure_is_from": "the Materials Project"}, {"formula": "SrCr2O4", "space_group": "Pmmn", "share_of_atoms": 0.194, "formation_energy_eV_per_atom": -2.66, "structure_is_from": "the Materials Project"}], "energy_above_that_mixture_meV_per_atom": 22}, "notes_on_the_results": {"notes": ["Through its 9 O, Sr1 shares faces with 5 Sr and 4 Cr, edges with 4 Sr, and corners with 8 Sr and 1 Sb. Through its 12 O, Sr2 shares faces with 6 Sr, 4 Cr and 4 Sb, and corners with 12 Sr. Through its 9 O, Sr3 shares faces with 5 Sr and 4 Sb, edges with 4 Sr, and corners with 8 Sr and 1 Cr. Through its 6 O, Cr shares faces with 8 Sr, and corners with 1 Sr, 4 Cr (Cr–O–Cr 173°) and 1 Sb. Through its 6 O, Sb shares faces with 8 Sr, and corners with 1 Sr, 1 Cr and 4 Sb (Sb–O–Sb 175°).", "Occupations of the d shells' natural orbitals, out of 1 for each spin, with U = 1 eV on Cr: Cr, majority 0.98 × 3, 0.31, 0.29 and minority 0.24, 0.22, 0.13, 0.12 × 2."]}, "run_times": {"relaxation_and_ground_state": ["r²SCAN+U single point, 8 runs: from 13 s (12 atoms, 128 k-points, light settings) to 55 s (12 atoms, 392 k-points, spin-polarised) on 4 vCPUs (AMD EPYC), summing to 3.7 min.", "r²SCAN+U single point, 3 runs (24 atoms, spin-polarised): from 10 s (64 k-points, light settings) to 28 s (189 k-points) on 16 vCPUs (AMD EPYC), summing to 54 s.", "r²SCAN+U search for the lowest filling of the orbitals (12 atoms, 25 k-points, spin-polarised, light settings): 10 s on 4 vCPUs (AMD EPYC).", "r²SCAN+U relaxation, 2 runs (spin-polarised): 17 s (12 atoms, 100 k-points, 9 steps) and 34 s (24 atoms, 64 k-points, 8 steps) on 16 vCPUs (AMD EPYC).", "r²SCAN+U single point with band energies, 3 runs (24 atoms, spin-polarised): from 26 s (48 k-points, bands at 11 k-points) to 70 s (189 k-points, bands at 80 k-points) on 16 vCPUs (AMD EPYC), summing to 2.3 min.", "r²SCAN+U+SOC single point with band energies (24 atoms, 48 k-points, bands at 11 k-points): 2.7 min on 16 vCPUs (AMD EPYC).", "Together these used 2.1 vCPU-hours."]}}